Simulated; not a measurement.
{"formula": "CuSnSbSe3", "space_group": "P2_1/m", "property": "spin–orbit splittings at the band edges", "method": {"name": "r²SCAN with spin–orbit coupling", "program": "dft", "known_error": "In our tests on 11 semiconductors with no atom heavier than tellurium, r²SCAN's split-off energies were typically 5% under the measured ones (in Carrier and Wei, arXiv:cond-mat/0403409), while its gaps are usually too narrow, and its spin splittings have had only one test against measurement (Sakano et al., arXiv:1205.3005)."}, "notes": ["The bands, and so the gap, were made self-consistent with spin–orbit coupling, with no atom moved.", "The crystal has an inversion, which with time reversal keeps every level twofold, so no band's spins are split.", "Coordinates of k are in the reciprocal axes of the conventional cell.", "The remaining notes are on the crystal's structure and ground state.", "r²SCAN+rVV10 puts Cu's and Ag's filled d levels too high, so such a compound's gap is typically 0.6 to 1.1 eV too narrow, and can close."], "values": {"r²SCAN_gap_without_the_coupling_eV": 0.45, "r²SCAN_gap_with_the_coupling_eV": 0.43, "valence_top_at": "near k = (0.08, 0.05, −0.23)", "conduction_bottom_at": "near k = (0.19, 0.42, 0.36)", "valence_spin_splitting_meV": 0, "valence_spin_splitting_coefficient_α_eV_Å": 0, "conduction_spin_splitting_meV": 0, "conduction_spin_splitting_coefficient_α_eV_Å": 0}, "structure": {"cell": {"a": 8.389, "b": 4.002, "c": 8.897, "beta": 100.42}, "sites": [["Cu", "2e", 0.0664, 0.25, 0.0781], ["Sn", "2e", 0.1856, 0.25, 0.7679], ["Sb", "2e", 0.6731, 0.25, 0.6396], ["Se", "2e", 0.0996, 0.25, 0.362], ["Se", "2e", 0.5833, 0.25, 0.3305], ["Se", "2e", 0.7689, 0.25, 0.986]], "relaxed_in": "r²SCAN+rVV10", "starting_structure": "a calculated one from the Alexandria database"}, "ground_state": {"method": "r²SCAN+rVV10", "program": "dft", "energy_above_hull_meV_per_atom": 76, "magnetic_order": "none"}, "notes_on_the_results": {"notes": ["Without the coupling, neither edge is a threefold level that lies clear of the other bands, so no split-off energy is given."]}, "run_times": {"this_property": ["r²SCAN single point, 2 runs (12 atoms): 11 s (36 k-points) and 25 s (150 k-points) on 4 vCPUs (AMD EPYC).", "r²SCAN single point with band energies, 3 runs (12 atoms, 80 k-points): from 11 s (bands at 60 k-points) to 20 s (bands at 148 k-points) on 16 vCPUs (AMD EPYC), summing to 43 s.", "r²SCAN single point with band energies, 2 runs (12 atoms, 80 k-points): 11 s (bands at 15 k-points) and 25 s (bands at 30 k-points) on 4 vCPUs (AMD EPYC).", "r²SCAN+SOC single point with band energies (12 atoms, 60 k-points, with a search for the band edges over many further k-points): 28 s on 16 vCPUs (AMD EPYC).", "Together these used 24 vCPU-minutes."]}}